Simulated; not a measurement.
{"formula": "Sr2CoN2", "space_group": "C2/m", "property": "orbital make-up of the electronic states", "method": {"name": "r²SCAN, with Löwdin's projections of the states", "program": "our DFT code", "known_error": "In our tests on 61 crystals, our DFT code and VASP agreed within 0.05 eV on a centre and 1 point on a share nine times in ten, but another choice of orbitals often changes a share by 10 to 60% of itself, and typically moves a centre by 0.1 eV, or by 0.3 for an early metal's d and 0.7 for a metal's p."}, "notes": ["Our DFT code projects the states on free atoms' orbitals, made orthogonal by Löwdin's method, and our own script averages over energy, so counts and shares are approximate.", "A shell's centre is the mean energy of the middle 80% of its filled states, over all its element's atoms, and its marks are the means around their 10% and 90% points. Its count includes its share of the bonds, so a formally empty shell has one too.", "What a shell has below the lowest energy that is counted, as in the 2s bands of N, O and F, is left out, so its count can be short.", "Energies are from the valence-band top, and states are counted down to −12 eV. A shell may have gaps between its marks, so its centre is a mean and needn't be a level. Weight in a distant band can pull a mark far out, and the centre too.", "The shares of the highest filled and the lowest empty state are means over any states that are degenerate with them. Those within 0.3 eV can differ, since a flatter band nearby can outweigh that state.", "The rest of the states lies in shells that aren't named, such as most elements' outer s, or in no orbital, as between the atoms. Most metals' empty p shells aren't projected on, so their neighbours' counts and shares take in part of that weight.", "The empty d shell of Sr is projected on for the shares, and not for the counts.", "The d shell of Sr is wide enough to take in part of the neighbours' states, so its weight in the filled states can be too high.", "The remaining notes are on the crystal's structure and ground state.", "r²SCAN can choose the wrong magnetic order, or give one to a crystal that really has none."], "caution": "The crystal's structure or ground state is in some doubt; see the notes after the results.", "structure": {"cell": {"a": 11.342, "b": 5.286, "c": 7.177, "beta": 124.22}, "sites": [["Sr", "4i", 0.0531, 0, 0.2865], ["Sr", "4i", 0.3197, 0, 0.9082], ["Co", "4i", 0.3719, 0, 0.3788], ["N", "4i", 0.1941, 0, 0.116], ["N", "4i", 0.4736, 0, 0.6832]], "relaxed_in": "r²SCAN", "starting_structure": "a calculated one from the Alexandria database"}, "values": {"filled_shells": {"Co 3d": {"electrons_per_atom": 7.4, "centre_eV": -2.62, "lower_mark_eV": -4.9, "upper_mark_eV": -0.5}, "N 2p": {"electrons_per_atom": 4.6, "centre_eV": -2.91, "lower_mark_eV": -4.8, "upper_mark_eV": -0.9}}, "shares_within_0.3_eV_of_the_valence_band_top_percent": {"Co 3d": 64, "N 2p": 27, "Sr 4d": 8, "the rest": 2}, "shares_within_0.3_eV_of_the_conduction_band_bottom_percent": {"Sr 4d": 48, "Co 3d": 30, "N 2p": 13, "the rest": 9}, "shares_of_the_highest_filled_state_percent": {"Co 3d": 59, "N 2p": 35, "Sr 4d": 4, "the rest": 2}, "shares_of_the_lowest_empty_state_percent": {"Sr 4d": 56, "Co 3d": 29, "N 2p": 11, "the rest": 4}}, "ground_state": {"method": "r²SCAN", "program": "our DFT code", "energy_above_hull_meV_per_atom": 50, "magnetic_order": "antiferromagnetic"}, "notes_on_the_results": {"notes": ["The remaining notes are on the crystal's structure and ground state.", "The crystal lies 50 meV per atom above another structure of this formula, one built by analogy with a form of Sr₂NiN₂, in space group I4/mmm.", "Without a U, the gap in r²SCAN of a compound with moments on an open d shell can be several times too narrow."]}, "run_times": {"this_property": ["Our DFT code, r²SCAN single point with density of states, 2 runs (20 atoms, 120 k-points, 600-point k-mesh for the density of states, spin-polarised): 3.2 to 4.1 min each on 16 vCPUs (AMD EPYC).", "Of these, the runs added for the analysis of the shells (methods run: r²SCAN) used 65 vCPU-minutes.", "Of these, the runs added for the analysis of the band edges (methods run: r²SCAN) used 51 vCPU-minutes.", "A calculation may also rest on runs that weren't added for it."]}}